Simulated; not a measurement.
{"formula": "Li10N3Cl", "space_group": "P-6m2", "property": "spin–orbit splittings at the band edges", "method": {"name": "r²SCAN with spin–orbit coupling", "program": "dft", "known_error": "In our tests on 11 semiconductors with no atom heavier than tellurium, r²SCAN's split-off energies were typically 5% under the measured ones (in Carrier and Wei, arXiv:cond-mat/0403409), while its gaps are usually too narrow, and its spin splittings have had only one test against measurement (Sakano et al., arXiv:1205.3005)."}, "notes": ["The bands, and so the gap, were made self-consistent with spin–orbit coupling, with no atom moved.", "The remaining notes are on the crystal's structure and ground state.", "The gap in r²SCAN is typically 20 to 30% too narrow, by our tests."], "structure": {"cell": {"a": 7.325, "c": 3.815}, "sites": [["Li", "1a", 0, 0, 0], ["Li", "3j", 0.1678, 0.8322, 0], ["Li", "3j", 0.555, 0.445, 0], ["Li", "3k", 0.8417, 0.1583, 0.5], ["N", "3j", 0.8418, 0.1582, 0], ["Cl", "1d", "1/3", "2/3", 0.5]], "relaxed_in": "r²SCAN", "starting_structure": "a calculated one, made by putting other elements into a structure from the Materials Project or the Crystallography Open Database and relaxing it with the learned potential PET-OMat"}, "values": {"r²SCAN_gap_without_the_coupling_eV": 1.94, "r²SCAN_gap_with_the_coupling_eV": 1.94, "valence_top_at": "H", "conduction_bottom_at": "Γ", "valence_spin_splitting_meV": 9, "conduction_spin_splitting_meV": 0, "conduction_spin_splitting_coefficient_α_eV_Å": "under 0.05"}, "ground_state": {"method": "r²SCAN", "program": "dft", "energy_above_hull_meV_per_atom": 17, "magnetic_order": "none"}, "notes_on_the_results": {"notes": ["Without the coupling, neither edge is a threefold level that lies clear of the other bands, so no split-off energy is given.", "Spins at the valence edge: the band's two branches lie 8.6 meV apart. The edge is a valley away from the k-points at which time reversal makes them meet, so it has no linear coefficient. Of such points the band comes nearest to the edge at L, 109 meV lower, near which its branches part by 2αk, with α of 0.06 eV Å along [0 1 0] and next to nothing across it.", "Spins at the conduction edge: the band's two branches lie within 1 meV of each other. Near Γ they have no splitting that is linear in k, or one with a coefficient under 0.05 eV Å."]}, "run_times": {"this_property": ["r²SCAN+SOC single point with band energies (14 atoms, 96 k-points, with a search for the band edges over many further k-points): 6 s on 16 vCPUs (AMD EPYC)."]}}